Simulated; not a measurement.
{"formula": "CsTlHfBr6", "space_group": "P-31c", "property": "relaxed structure and formation energy", "method": {"name": "r²SCAN+rVV10", "program": "our DFT code"}, "notes": ["A learned potential took the relaxation's first steps, and DFT finished it. No distortion of lower symmetry was looked for, except any that an order of spins or orbitals brings, so the crystal may be unstable against one.", "The values with spin–orbit coupling rest on a further run, with no atom moved. All the others leave it out. In our tests on six compounds, our DFT code and VASP differed by 0.01 eV per atom on average in the coupling's effect on the formation energy.", "The hull is built from a list of measured and predicted phases of these elements, in the same method. Most of those were relaxed by a learned potential and then loosely by DFT, which in a few left the potential's cell as it was.", "In our tests the cohesive energies of 22 transition metals missed by 0.4 eV per atom on average, and a compound carries its elements' errors in proportion.", "Without spin–orbit coupling, which lowers free atoms of Tl, Pb, Bi and Po, the cohesive energy is too high.", "The formation energy is relative to bcc Cs, hcp Tl, hcp Hf and solid Br₂.", "Our list of phases has no other structure of this formula, so none was compared.", "The gap of a halide in r²SCAN+rVV10 is typically 25 to 35% too narrow, by our tests.", "With spin–orbit coupling a gap in r²SCAN+rVV10 is usually too narrow, so it needn't be nearer the real one than the gap without."], "values": {"formation_energy_eV_per_atom": -1.546, "energy_above_hull_meV_per_atom": 98, "cohesive_energy_eV_per_atom": 3.62, "band_gap_eV": 3.6, "gap_is_direct": false, "least_direct_gap_eV": 3.65, "density_g_per_cm3": 4.56, "volume_Å3_per_atom": 40.25, "magnetic_order": "none", "formation_energy_with_spin_orbit_eV_per_atom": -1.523, "band_gap_with_spin_orbit_eV": 3.4, "least_direct_gap_with_spin_orbit_eV": 3.47, "dimensions_of_bonding": 3, "is_polar": false, "nearest_neighbours_Å": {"Hf–Br": 2.61, "Tl–Br": 3.3, "Cs–Br": 3.52}, "neighbours": {"Cs": "6 Br at 3.52 Å [CsBr₆ octahedron, angles 81 to 99°]", "Tl": "6 Br at 3.30 Å", "Hf": "6 Br at 2.61 Å [HfBr₆ octahedron, angles 87 to 94°]", "Br": "1 Hf at 2.61 Å, 1 Tl at 3.30 Å and 1 Cs at 3.52 Å"}, "lowest_mixture_of_other_formulas": [{"formula": "Cs2HfBr6", "space_group": "Fm-3m", "share_of_atoms": 0.5, "formation_energy_eV_per_atom": -1.926, "structure_is_from": "the Materials Project"}, {"formula": "Tl2HfBr6", "space_group": "P2_1/c", "share_of_atoms": 0.5, "formation_energy_eV_per_atom": -1.362, "structure_is_from": "OQMD"}], "energy_above_that_mixture_meV_per_atom": 98}, "structure": {"cell": {"a": 8.056, "c": 12.89}, "sites": [["Cs", "2b", 0, 0, 0], ["Tl", "2c", "1/3", "2/3", 0.25], ["Hf", "2d", "2/3", "1/3", 0.25], ["Br", "12i", 0.0624, 0.4103, 0.6321]], "relaxed_in": "r²SCAN+rVV10", "before_relaxation": {"source": "a calculated one from the Alexandria database", "space_group": "P-31c", "cell": {"a": 8.061, "c": 14.468}, "sites": [["Cs", "2b", 0, 0, 0], ["Tl", "2c", "1/3", "2/3", 0.25], ["Hf", "2d", "2/3", "1/3", 0.25], ["Br", "12i", 0.0639, 0.4053, 0.6442]]}}, "notes_on_the_results": {"notes": ["Through its 6 Br, Tl shares edges with 3 Hf. Through its 6 Br, Hf shares edges with 3 Tl. That count leaves out Cs.", "No moments survive from a start with parallel spins.", "The band gap is indirect, from a point near k = (0.67, −0.33, 0.33) to Γ. The least direct gap lies at a point near k = (0.41, −0.15, 0.07). Here k is in the reciprocal axes of the conventional cell."], "on_the_method": {"known_error": "On compounds with a large volume per atom in our tests, it missed measured formation enthalpies by 0.06 eV per atom and volumes by 1.7% on average. Its competing phases and elements may have used any of our builds. Put on one zero, their energies agreed within 0.13 meV per atom in nine of ten, but about one magnetic run in fifty ended in another state."}}, "run_times": {"relaxation_and_ground_state": ["The learned potential PET-MAD, first guess at the structure, which DFT may not use (18 atoms): 11 s on 4 vCPUs (AMD EPYC).", "Our DFT code, r²SCAN+rVV10 single point, 2 runs (18 atoms): 17 s (12 k-points) and 47 s (18 k-points, spin-polarised) on 4 vCPUs (Intel Xeon).", "Our DFT code, r²SCAN+rVV10 relaxation, 2 runs (18 atoms): 10 s (18 k-points, 7 steps) and 12 s (75 k-points, 2 steps) on 16 vCPUs.", "Our DFT code, r²SCAN+rVV10 single point with band energies, 2 runs (18 atoms, 18 k-points): 7 s (bands at 33 k-points) and 12 s (bands at 21 k-points) on 16 vCPUs.", "Our DFT code, r²SCAN+rVV10+SOC single point with band energies, 2 runs (18 atoms, 12 k-points): 28 s (bands at 11 k-points) and 42 s (with a search for the band edges over many further k-points) on 16 vCPUs (Intel Xeon).", "Together these used 35 vCPU-minutes."]}}